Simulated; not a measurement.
{"formula": "YTiO3", "space_group": "Pnma", "property": "relaxed structure and ground state", "method": {"name": "revPBE", "program": "dft", "in_general": "The crystal is relaxed with density functional theory in a plane-wave PAW code, using revPBE, a GGA functional, with spin. DFT starts from a learned potential's guess (PET-MAD or PET-OMat) where that lies near the starting structure, and from the starting structure too where the guess goes far. A few collinear magnetic orders are tried wherever a moment survives, and the relaxation keeps the starting symmetry unless such an order lowers it. All this is at 0 K, for perfectly ordered crystals, without zero-point energy, spin–orbit coupling, a Hubbard U or long-range dispersion forces.", "caveats": ["The ground state's runs didn't search the filling of the open d or f shell, so a state of lower energy, perhaps with a gap, may have been missed."]}, "structure": {"cell": {"a": 5.731, "b": 7.739, "c": 5.364}, "sites": [["Y", "4c", 0.071, 0.25, 0.4776], ["Ti", "4a", 0, 0, 0], ["O", "4c", 0.4532, 0.25, 0.6225], ["O", "8d", 0.1973, 0.5587, 0.691]], "relaxed_in": "revPBE", "starting_structure": "a measured one from the Crystallography Open Database", "before_relaxation": {"space_group": "Pnma", "cell": {"a": 5.689, "b": 7.609, "c": 5.335}, "sites": [["Y", "4c", 0.0734, 0.25, 0.4789], ["Ti", "4a", 0, 0, 0], ["O", "4c", 0.4575, 0.25, 0.6209], ["O", "8d", 0.1906, 0.5582, 0.6903]]}}, "values": {"volume_Å3_per_atom": 11.9, "density_g_per_cm3": 5.16, "formation_energy_eV_per_atom": -3.034, "band_gap_eV": 0.0, "magnetic_order": "ferromagnetic", "net_spin_moment_μB_per_formula_unit": 1.0, "largest_atomic_spin_moment_μB": 0.65}, "measured": ["Measured at 293 K: a = 5.689 Å, b = 7.609 Å and c = 5.335 Å (Hester et al., Acta Crystallographica B, 1997; COD 2101923). The relaxed volume is 3.0% larger. In the measured cell, the relaxed fractional coordinates put every atom within 0.04 Å of its measured place."], "notes_on_the_results": {"notes": ["Relaxed YTiO₃: space group Pnma, 20 atoms in the primitive cell, 11.90 Å³ per atom, 5.16 g/cm³", "Neighbours: Y has 8 O at 2.25 to 2.75 Å [1 more O at 3.29 Å]. Ti has 6 O (4 at 2.06 and 2 at 2.07 Å) [TiO₆ octahedron, angles 87 to 93°]. O1 has 2 Ti at 2.06 Å and 2 Y at 2.25 and 2.32 Å. O2 has 2 Ti at 2.06 and 2.07 Å (144° apart) and 3 Y (1 at 2.32, 1 at 2.51 and 1 at 2.75 Å). The shortest Y–Ti distance is 3.13 Å, Y–Y 3.76 Å and Ti–Ti 3.87 Å.", "Formation energy: −3.034 eV per atom, from hcp Y (space group P6_3/mmc), hcp Ti (space group P6_3/mmc) and O₂ molecules.", "Magnetism: ferromagnetic, with a net moment of 1.00 μB per formula unit (μ₀M = 0.196 T). The pairs that O bridges at over 140° are Ti–O–Ti at 3.92 Å (144°). The moments within atomic spheres, whose radii are about 0.4 of each atom's shortest bond and so grow with it, are Ti 0.65 μB.", "This is the lowest state found from 18 collinear starts. On the structure relaxed from parallel spins, rougher runs with fewer k-points give the states these energies in meV per Ti, by the share of Ti–Ti pairs that are opposed: parallel, 0; half at 3.87 Å, none at 3.92 Å and none at 5.36 Å, +7.0; none at 3.87 Å, 1/4 at 3.92 Å and half at 5.36 Å, +17.2; all at 3.87 Å, none at 3.92 Å and none at 5.36 Å, +18.0; none at 3.87 Å, all at 3.92 Å and none at 5.36 Å (0.4 μB on Ti), +76. With each relaxed and with the full k-points, the best other state of short period lies 16.5 meV per Ti higher. An order that turns over less often, as with two layers up and two down, or unevenly, as with one spin in four, lies closer to parallel spins, at +6.8 meV per Ti with the full k-points, but isn't counted as the best other state. The list leaves out further states, from +32 up.", "Band gap (revPBE): none, as the valence and conduction bands overlap, by at least 0.32 eV. The density of states at the Fermi level, averaged over about 0.1 eV, is 0.28 per eV per atom. Its spin polarisation is 100%, in favour of the majority spin. It is a half-metal: the minority spin has a gap of 3.95 eV, with the Fermi level 3.69 eV above the gap's lower edge."]}, "run_times": {"this_calculation": ["revPBE single point, 15 runs: from 4 s (20 atoms, 72 k-points, light settings) to 53 s (40 atoms, 36 k-points, spin-polarised, light settings) on 4 vCPUs (AMD EPYC), summing to 5.4 min.", "revPBE single point, 12 runs (spin-polarised): from 10 s (40 atoms, 45 k-points, light settings) to 59 s (20 atoms, 392 k-points) on 16 vCPUs, summing to 5.7 min.", "revPBE relaxation, 4 runs (spin-polarised): from 67 s (20 atoms, 180 k-points, 8 steps) to 5.7 min (40 atoms, 96 k-points, 7 steps) on 16 vCPUs, summing to 11 min.", "revPBE single point with band energies, 3 runs (20 atoms, 392 k-points, spin-polarised): from 18 s (bands at 21 k-points) to 53 s (bands at 10 k-points) on 16 vCPUs, summing to 1.7 min.", "Together these used 5.4 vCPU-hours."]}}